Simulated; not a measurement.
{"title": "Infrared bands before and after a step. Dissociative adsorption, on bare Ge(100), with buckled dimers (p(2×2)): HfCl₄ dissociates at its bond to Cl", "sort": "dissociative adsorption", "process": "Steps of this sort occur in chemical vapour and atomic layer deposition. These molecules and this surface are one of many combinations that were calculated for comparison, and need not be a working process.", "equation": "HfCl₄ → HfCl₃* + Cl*", "notation": "A star marks what is bound to the surface.", "surface": "bare Ge(100), with buckled dimers (p(2×2))", "molecules": ["HfCl₄, hafnium tetrachloride"], "series": [{"series": "on several surfaces: HfCl₄ dissociates at its bond to Cl", "what_changes": "the surface", "here": "bare Ge(100), with buckled dimers (p(2×2))"}, {"series": "on bare Ge(100), with buckled dimers (p(2×2)): MCl₄ dissociates at its bond to Cl", "what_changes": "the central atom M", "here": "Hf"}, {"series": "on bare Ge(100), with buckled dimers (p(2×2)): HfL₄ dissociates at its bond to L", "what_changes": "the ligand L", "here": "Cl"}, {"series": "on bare Ge(100), with buckled dimers (p(2×2)): HfCl₄ loses one Cl after another, the first as it arrives from the gas", "what_changes": "the number of ligands already lost", "here": 0}], "method": {"structures": "The slab was cut from the bulk crystal, with 7 atomic layers and an H-capped back. The lowest 2 layers and their H are held. The cell has r²SCAN+rVV10's own lattice constants. The p(2×2) buckling stands in for the real face's closely related c(4×2). A learned potential (or in a few steps a rule) proposed the step's product, and r²SCAN+rVV10 in our DFT code relaxed it and the surface before the step. Lower forms may exist. The periodic cell is 11.31 by 11.31 Å at 90°, with about 10 Å of vacuum along z. For this record each method relaxed all but the 32 held atoms again, in that same cell, by our quasi-Newton optimiser on VASP's forces, to 0.015 eV/Å unless a doubt says otherwise.", "dft": "Plane-wave PAW DFT in VASP 6.6.1, with a cutoff of 520 eV, a 2×2 mesh of k-points shifted from Γ by 0.5 and 0.5 of a step, Gaussian smearing of 0.01 eV, a dipole correction, and no spin unless a note says so. The slab's Ge has no semicore shells, but for some or all of the atoms that move. A value is r²SCAN+rVV10's unless it names another method.", "vibrations": "Each method's force constants are from central differences of its forces, at ±0.03 Å, or ±0.015 Å for an H on C, N, O, F or another H. Only the atoms whose positions are listed move: the added and the reacting groups, some other groups whose bond to H the step stretches, shortens or turns, and some of the atoms that hold them. The others are held in place, and atoms that a translation of the slab relates share their constants.", "bands": "A band gathers nearby modes with one assignment, and gives their summed intensity and their mean wavenumber, weighted by the intensities of r²SCAN+rVV10's modes. Another method's modes, and those with every moving H replaced by D, are matched by overlap, and left out where that is poor. Modes under 300 cm⁻¹ aren't given, nor the slab's own, nor most that are dark because like groups move out of phase. A band's coupling is the kinetic energy that the held neighbours would have as free masses, as a share of its own. It's stated from 4%, where the band is less sure, and the band is left out from 8%, or from 30% for a ligand's own motion. Some that are given still lie among the slab's own phonons, and would mix with them.", "assignments": "Our code makes the assignments, by each bond's share of the potential energy and the bends' kinetic energies. Shares are rough for bends, and for bonds in a ring or a bridge, so a name with a share under half is unsure too. “On” lists a group's bonded neighbours, and a dash says nothing of a bond's order. A force constant is the Cartesian one between the bond's two atoms, along the bond, and not a valence one.", "intensities": "An intensity is the usual double-harmonic one, per mole of cells, for only the named directions of the field. The normal one is from the slope of the whole cell's dipole, so it includes the slab's screening, and is that for a field in the vacuum. That slope is found from the forces in fields of ±0.1 V/Å. The in-plane one sums both directions, from PBEsol's Born charges by perturbation theory, with no dipole correction. These are rough on so few k-points, and what their sum misses zero by is taken off the slab's own heavy atoms. "}, "known_errors": ["Against 31 measured bands of groups on semiconductors, r²SCAN+rVV10's wavenumbers (with anharmonicity for stretches of H, and otherwise harmonic) are a median 0.6% off, or 12 cm⁻¹, with 12 too high. 30 are within 6%, and the worst is 7% off. Of 23 differences of 20 cm⁻¹ or more between like bands, 23 have the right sign, and their median error is 30%. That passed our marks, which were a median of 2.5%, nine in ten within 6%, four signs in five, and differences to 50%.", "Intensities weren't checked on surfaces. In 21 measured bands of 8 small gases, r²SCAN+rVV10's are a median 18% off, and lie between 0.7 and 1.6 times the measured ones, which are themselves unsure by 10 to 20%.", "On 10 structures, letting one more shell of atoms move moved the bands above 1200 cm⁻¹ by a median of under 0.1% (at most 0.9%), and moved or split the lower ones by a median 0.7% (at most 7.4%). The former's intensities of over 10 km/mol changed by a median of under 1% (at most 87%).", "On 10 structures, a cutoff of 800 eV with finer grids (or on a metal a finer k-mesh and semicore shells) moved the bands above 1200 cm⁻¹ by a median 0.4% (at most 0.9%), and moved or split the lower ones by a median 0.2% (at most 2.1%). The former's intensities of over 10 km/mol changed by a median 3% (at most 25%).", "Wavenumbers are unscaled, and are for this one structure at rest, with its periodic images moving in phase. Overtones, Fermi resonances, line widths, temperature, other conformers and sites, and coupling to groups that are held are all left out."], "after_the_step": {"moving_atoms": "HfGe₄Cl₄", "modes_given": "4 of 27", "bands": [{"assignment": "Hf–Cl stretch of Cl on Hf", "at": "Cl76 Cl77", "modes": 2, "harmonic_per_cm": {"r²SCAN+rVV10": 384, "rev-vdW-DF2": 366, "PBEsol": 381}, "range_per_cm": [381, 397], "by_field_per_cm": {"normal": 396, "in_plane": 382}, "normal_intensity_km_per_mol": {"r²SCAN+rVV10": 33, "rev-vdW-DF2": 24, "PBEsol": 31}, "in_plane_intensity_km_per_mol": {"PBEsol": 210}, "bond_Å": {"r²SCAN+rVV10": 2.296, "rev-vdW-DF2": 2.311, "PBEsol": 2.292}, "force_constant_eV_per_Å2": 15.7}, {"assignment": "Ge–Cl stretch of Cl on Ge", "at": "Cl74", "modes": 1, "harmonic_per_cm": {"r²SCAN+rVV10": 370, "rev-vdW-DF2": 343, "PBEsol": 359}, "normal_intensity_km_per_mol": {"r²SCAN+rVV10": 3.6, "rev-vdW-DF2": 4.8, "PBEsol": 3.9}, "in_plane_intensity_km_per_mol": {"PBEsol": 19}, "bond_Å": {"r²SCAN+rVV10": 2.201, "rev-vdW-DF2": 2.231, "PBEsol": 2.205}, "force_constant_eV_per_Å2": 10.8}, {"assignment": "Hf–Cl stretch of Cl on Ge and Hf", "at": "Cl75", "modes": 1, "harmonic_per_cm": {"r²SCAN+rVV10": 304, "rev-vdW-DF2": 298, "PBEsol": 303}, "normal_intensity_km_per_mol": {"r²SCAN+rVV10": 0.6, "rev-vdW-DF2": 0.5, "PBEsol": 0.6}, "in_plane_intensity_km_per_mol": {"PBEsol": 170}, "bond_Å": {"r²SCAN+rVV10": 2.442, "rev-vdW-DF2": 2.442, "PBEsol": 2.43}, "force_constant_eV_per_Å2": 8.5}], "agreement": "rev-vdW-DF2's wavenumbers lie a mean 4.7% below r²SCAN+rVV10's, and it agrees on the order of 2 of 2 pairs of bands 20 to 200 cm⁻¹ apart. PBEsol's wavenumbers lie a mean 1.4% below r²SCAN+rVV10's, and it agrees on the order of 2 of 2 pairs of bands 20 to 200 cm⁻¹ apart.", "positions_Å": "Ge47 9.90 9.76 12.75; Ge50 9.00 7.81 14.13; Ge53 10.85 6.11 13.88; Ge55 12.01 10.64 13.76; Hf73 9.38 9.87 15.73; Cl74 11.37 5.56 15.94; Cl75 11.10 11.58 15.92; Cl76 7.30 10.84 15.93; Cl77 9.80 8.72 17.66"}, "notes": ["No bands were calculated before the step, where the reacting site has only bare atoms."], "run_times": ["r²SCAN+rVV10 relaxation in VASP, after a rough warm-up in PBEsol (77 atoms): 1,265 s on 32 vCPUs (AMD EPYC).", "r²SCAN+rVV10 force constants and dipole derivatives by finite differences in VASP, after a rough warm-up in PBEsol, 3 runs (77 atoms): 2,518 to 6,459 s each on 32 vCPUs (AMD EPYC).", "r²SCAN+rVV10 forces in two fields along the normal in VASP, after a rough warm-up in PBEsol (77 atoms): 878 s on 32 vCPUs (AMD EPYC).", "rev-vdW-DF2 relaxation in VASP, after a rough warm-up in PBEsol (77 atoms): 3,509 s on 16 vCPUs (AMD EPYC).", "rev-vdW-DF2 force constants and dipole derivatives by finite differences in VASP, after a rough warm-up in PBEsol, 2 runs (77 atoms): 3,326 to 17,482 s each on 16 vCPUs (AMD EPYC).", "rev-vdW-DF2 forces in two fields along the normal in VASP, after a rough warm-up in PBEsol (77 atoms): 807 s on 16 vCPUs (AMD EPYC).", "PBEsol relaxation in VASP, after a rough warm-up in PBEsol (77 atoms): 755 s on 16 vCPUs (AMD EPYC).", "PBEsol force constants and dipole derivatives by finite differences in VASP, after a rough warm-up in PBEsol, 2 runs (77 atoms): 1,318 to 6,671 s each on 16 vCPUs (AMD EPYC).", "PBEsol Born charges by perturbation theory in VASP, after a rough warm-up in PBEsol (77 atoms): 2,425 s on 16 vCPUs (AMD EPYC).", "PBEsol forces in two fields along the normal in VASP, after a rough warm-up in PBEsol (77 atoms): 702 s on 16 vCPUs (Intel Xeon)."]}